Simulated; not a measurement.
{"formula": "FeNi2", "space_group": "C2/m", "property": "orbital make-up of the electronic states", "method": {"name": "r²SCAN, with Löwdin's projections of the states", "program": "our DFT code", "known_error": "In our tests on 61 crystals, our DFT code and VASP agreed within 0.05 eV on a centre and 1 point on a share nine times in ten, but another choice of orbitals often changes a share by 10 to 60% of itself, and typically moves a centre by 0.1 eV, or by 0.3 for an early metal's d and 0.7 for a metal's p."}, "notes": ["Our DFT code projects the states on free atoms' orbitals, made orthogonal by Löwdin's method, and our own script averages over energy, so counts and shares are approximate.", "A shell's centre is the mean energy of the middle 80% of its filled states, over all its element's atoms, and its marks are the means around their 10% and 90% points. Its count includes its share of the bonds, so a formally empty shell has one too.", "Energies are from the Fermi level, and states are counted down to −12 eV. A shell may have gaps between its marks, so its centre is a mean and needn't be a level. Weight in a distant band can pull a mark far out, and the centre too.", "Densities of states are of both spins, and are converged to about 5%, except beside narrow peaks and in dips. Those at the Fermi level are averaged over about 0.1 eV, so beside a steep edge they take in its tail.", "The rest of the states lies in shells that aren't named, such as most elements' outer s, or in no orbital, as between the atoms. Most metals' empty p shells aren't projected on, so their neighbours' counts and shares take in part of that weight.", "The remaining notes are on the crystal's structure and ground state.", "r²SCAN puts the magnetic metals Cr, Fe and Co too low in energy beside many of their compounds, so one that has been made can seem unstable, most of all where that element is among its competing phases.", "r²SCAN can give a metal moments that are too large, or that the real one lacks, and can choose the wrong order."], "values": {"filled_shells": {"Fe 3d": {"electrons_per_atom": 6.6, "centre_eV": -3.57, "lower_mark_eV": -5.4, "upper_mark_eV": -1.3}, "Ni 3d": {"electrons_per_atom": 8.8, "centre_eV": -2.47, "lower_mark_eV": -4.4, "upper_mark_eV": -1.1}}, "states_at_the_fermi_level_per_eV_per_atom": 0.63, "mean_states_per_eV_per_atom_in_ranges_from_the_fermi_level": {"−1.5 to 0 eV": 1.12, "−0.3 to 0 eV": 0.61, "0 to 0.3 eV": 0.79, "0 to 1.5 eV": 0.96}, "shares_at_the_fermi_level_percent": {"Ni 3d": 55, "Fe 3d": 30, "the rest": 16}, "states_at_the_fermi_level_per_eV_per_atom_of_its_element": {"Fe 3d": 0.56, "Ni 3d": 0.51}}, "structure": {"cell": {"a": 7.839, "b": 3.545, "c": 4.971, "beta": 106.89}, "sites": [["Fe", "4i", 0.3406, 0, 0.1814], ["Ni", "2a", 0, 0, 0], ["Ni", "2c", 0, 0, 0.5], ["Ni", "4i", 0.3319, 0, 0.6742]], "relaxed_in": "r²SCAN", "starting_structure": "a calculated one from the Alexandria database"}, "ground_state": {"method": "r²SCAN", "program": "our DFT code", "energy_above_hull_meV_per_atom": 23, "magnetic_order": "ferromagnetic"}, "notes_on_the_results": {"notes": ["Within 1.5 eV of the Fermi level the density of states, per eV and atom and averaged over about 0.1 eV, is highest (2.99) at the lower end of that range. Within 1.5 eV of the Fermi level it is lowest (0.52) at −0.55 eV.", "The remaining notes are on the crystal's structure and ground state.", "Another structure of this formula, one from Alexandria in space group I4_1/amd, lies 8 meV per atom below the crystal."]}, "run_times": {"this_property": ["Our DFT code, r²SCAN single point with density of states (6 atoms, 968 k-points, 5,600-point k-mesh for the density of states, spin-polarised): 78 s on 16 vCPUs (AMD EPYC)."]}}